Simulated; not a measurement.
{"step": "Al(CH3)2Cl2* + NiCl* → Al(CH3)Cl2* + Ni(CH3)Cl*", "face": "Ni₂Al₃(10-11)", "about": "Part of a network of reactions for the thermal atomic layer deposition of Ni2Al3 on itself. The slab was cut from the crystal at rev-vdW-DF2's lattice (a = 4.023, c = 4.895 Å), and is 8.5 Å thick, with its lowest 56% of atoms held and Al outermost. In rev-vdW-DF2 it had the lowest surface energy of 27 endings of 9 low-index faces that aren't polar, each in its smallest cell, at chemical potentials midway between those of the film's equilibria with its two neighbouring solids. In rev-vdW-DF2's tests of this slab with Cl, CO and an adatom, a finer k-mesh than the energies' moved an energy of adsorption by up to 0.01 eV (0.9%), a wider cell (where the site was the same) by 0.01 eV (0.9%), and more held layers by 0.04 eV (2.9%), where the percentages are of those energies' mean size.", "method": "Plane-wave PAW DFT in our DFT code. rev-vdW-DF2 made the structures and vibrations, from starts that learned potentials proposed, and r²SCAN+rVV10, optB88-vdW and RPBE are single points on those structures. optB88-vdW is close kin to rev-vdW-DF2, so their agreement shows little, and RPBE has no dispersion, so it binds large fragments too weakly. A star marks what is adsorbed. Each fragment is alone in its cell on a clean face, where a film that grows is crowded and rough. Energies are electronic, with no zero-point energy unless they say so. The slab is Al60Ni30, with its lowest 50 atoms held, in a cell of 1.21 nm² by 27.5 Å, with a dipole correction. Its k-mesh is 2×2 shifted for structures and 3×3 for energies, which are extrapolated from a Gaussian smearing of 0.2 eV. Each energy had a search for lower electronic states. rev-vdW-DF2's also tested for a magnet, and the other methods have spin only where it found one. Wavenumbers are with the slab held still, so by the reduced mass the stretch of a bond to one of its atoms is too low, by up to about half where that atom is much the lighter. Reactants and products are each at their lowest found, and apart, from runs that aren't among those timed here. Atoms count as bonded within 1.22 times the sum of their covalent radii plus 0.1 Å, and hollows of different stacking aren't told apart.", "search": "The learned potential PET-MAD began 18 scans and 40 guesses with the bonds half made, and refined the lowest, which it also tried at 24 other places. Another learned potential climbed from 32 copies of the lowest tops. DFT tried 1 of the lowest paths, and a lower one may exist. Moves between sites and conformers are taken to be faster than the step. One calculator jumped between all these structures, which is the likely cause of any warning on its trajectory's energy.", "known_errors": ["Against 15 barriers of small molecules on Ru, Rh, Ir and NiAl, derived from measurements (three are those of functionals that match molecular beams, one of them RPBE), the mean absolute error was 0.41 eV (46% of the mean size) in rev-vdW-DF2, 0.50 (55%) in r²SCAN+rVV10, 0.35 (39%) in optB88-vdW and 0.16 (18%) in RPBE. On average rev-vdW-DF2 put the 7 from the gas 0.56 eV (77%) too low, the 5 splittings on the surface 0.29 eV (31%) too low and the 3 recombinations 0.28 eV (22%) too high. In rev-vdW-DF2, 29 differences between them of over 0.2 eV (0.87 on average) were 58% off, and 86% had the right sign. So rev-vdW-DF2 missed our pass mark (0.2 eV and 25%, with differences under 50% off and 85% right in sign). RPBE met it. Trends between faces are barely tested. No measured case had a halogen, a precursor or a large ligand, or was on Mo or a silicide.", "In all 26 whole reactions that were checked against tabulated enthalpies (of metal halides, carbonyls and RuO₄), all four methods put the way from the gaseous precursor to the film too far uphill, by a mean 1.6 to 1.9 eV a molecule (47% to 57% of the mean size). Their spread doesn't show this error, and how it's shared among the steps is unknown.", "A random 162 steps were searched again on PET-MAD alone, about three times as hard and from another seed. In rev-vdW-DF2 its top was over 0.1 eV lower (about 14% of a typical barrier) in 24, and that much higher in 11. Only 10 of the lower ones were converged saddles that lead to the products, and those were at most 0.5 eV lower.", "As a test of the program alone, VASP made r²SCAN+rVV10 single points on the same structures for 1099 steps of smaller fragments without spin. Its barriers differed from our DFT code's by a mean 0.004 eV (0.6% of their mean size), and by at most 0.03."], "outcome": "The top is a saddle that was converged on DFT's forces, with a negative curvature along its mode. DFT relaxations from its two sides gave the structures before and after it. Those could stop at 0.05 eV/Å, so either may be a shelf and no true minimum. It's the highest point of a path of several stages, not all of which DFT followed.", "top_above_the_reactants_eV": {"rev-vdW-DF2": 0.34, "r²SCAN+rVV10": 0.32, "optB88-vdW": 0.33, "RPBE": 0.43, "range": "0.11 eV, 31% of their mean size (0.02 eV without RPBE)"}, "reaction_energy_eV": {"rev-vdW-DF2": -0.4, "r²SCAN+rVV10": -0.46, "optB88-vdW": -0.36, "RPBE": -0.29, "range": "0.17 eV, 45% of their mean size (0.10 eV without RPBE)", "signs": "agree"}, "rates": {"about": "By transition-state theory, at kT/h over the highest in free energy of the top and the two sides, with no tunnelling, diffusion or count of equivalent paths. Where two fragments meet, a constant is per site, and is to be multiplied by both coverages. The adsorbate's atoms vibrate harmonically on a rigid slab, with imaginary modes and those under 50 cm⁻¹ raised to that, which understates the entropy of what is loosely bound.", "°C": [200, 300, 400], "forward": {"rev-vdW-DF2_zero_point_change_to_the_top_eV": -0.01, "rev-vdW-DF2_prefactor_over_the_top_at_300_°C_per_s": "1.4e+12", "log10_rate_constant_per_s": {"rev-vdW-DF2": [8.6, 9.2, 9.7], "r²SCAN+rVV10": [8.8, 9.4, 9.8], "optB88-vdW": [8.7, 9.3, 9.8], "RPBE": [7.7, 8.5, 9.0], "range": [1.1, 0.9, 0.8], "range_without_RPBE": [0.2, 0.2, 0.1]}}, "backward": {"rev-vdW-DF2_zero_point_change_to_the_top_eV": 0.02, "rev-vdW-DF2_prefactor_over_the_top_at_300_°C_per_s": "8.1e+12", "log10_rate_constant_per_s": {"rev-vdW-DF2": [4.8, 6.2, 7.2], "r²SCAN+rVV10": [4.3, 5.8, 6.9], "optB88-vdW": [5.4, 6.7, 7.6], "RPBE": [5.1, 6.5, 7.4], "range": [1.1, 0.9, 0.7], "range_without_RPBE": [1.1, 0.9, 0.7]}}}, "in_rev-vdW-DF2": {"apart": {"Al(CH3)2Cl2*": "Cl to 1 Al (×2)", "NiCl*": "Ni to 4 Al; Cl to 1 Al", "Al(CH3)Cl2*": "Al to 1 Al; Cl to 1 Al (×2)", "Ni(CH3)Cl*": "Ni to 4 Al; C to 1 Al; Cl to 1 Al"}, "along_the_path": {"before": {"eV_against_the_top_on_the_structures_mesh": -0.17, "parting_Al1–C6_Å": 1.96, "forming_C6–Ni12_Å": 3.72, "bonded": "Cl to 1 Al (×2); Ni to 4 Al"}, "top": {"eV_against_the_top_on_the_structures_mesh": 0.0, "parting_Al1–C6_Å": 1.96, "forming_C6–Ni12_Å": 3.3, "bonded": "Cl to 1 Al (×3); Ni to 4 Al"}, "after": {"eV_against_the_top_on_the_structures_mesh": -0.35, "parting_Al1–C6_Å": 1.97, "forming_C6–Ni12_Å": 2.33, "bonded": "Cl to 1 Al (×3); Ni to 4 Al"}}, "at_the_top": {"bonds_to_the_slab_Å": {"Cl10–Al(s)": [2.68], "Cl11–Al(s)": [2.39], "Ni12–Al(s)": [2.36, 2.36, 2.38, 2.4], "Cl13–Al(s)": [2.33]}, "own_bonds_Å": {"Al1–C2": 1.95, "Al1–C6": 1.96, "Al1–Cl10": 2.29, "Al1–Cl11": 2.34, "Ni12–Cl13": 2.3}, "bader_charge_e": -3.07, "bader_charges_e": {"Al1": 2.3, "C2": -0.72, "C6": -0.72, "Cl10": -0.85, "Cl11": -0.89, "Ni12": -1.44, "Cl13": -0.73}, "work_function_eV": {"clean": 3.87, "with_it": 4.3}, "largest_move_of_a_slab_atom_Å": 0.39, "wavenumbers_cm-1": "31i 35 43 50 64 79 95 107 110 123 136 144 155 163 165 173 196 199 275 293 322 559 584 614 677 698 703 1184 1191 1384 1393 1403 1405 2872 2937 2960 3001 3004 3009", "structure_Å": "Al1 0.00 0.00 3.92; C2 -1.00 -0.92 5.32; H3 -0.35 -1.60 5.90; H4 -1.82 -1.53 4.90; H5 -1.44 -0.21 6.03; C6 1.53 1.20 4.13; H7 1.94 1.52 3.15; H8 1.28 2.11 4.69; H9 2.36 0.70 4.66; Cl10 -1.49 1.07 2.55; Cl11 0.75 -1.67 2.48; Ni12 0.69 2.92 1.45; Cl13 1.65 4.72 2.51; Al(s) -0.34 1.24 0.14; Al(s) 0.32 -1.71 0.13; Al(s) -0.94 3.84 -0.05; Al(s) 2.27 1.91 -0.02; Al(s) 1.71 4.63 0.18"}}, "run_times": ["a search for a fragment's poses with the learned potential PET-MAD (101 atoms): 785 s on 16 vCPUs (Intel Xeon).", "a search for a step's saddles with the learned potential PET-MAD (103 atoms): 2,505 s on 16 vCPUs (AMD EPYC).", "rev-vdW-DF2 search for a saddle and its ends in our DFT code, with the learned potential PET-MAD choosing the steps (103 atoms): 1,275 s on 16 vCPUs (Intel Xeon).", "rev-vdW-DF2 relaxation of a slab in our DFT code (90 atoms): 31 s on 16 vCPUs (AMD EPYC).", "rev-vdW-DF2 single point on a slab in our DFT code, with a search for lower electronic states, 3 runs (90 to 103 atoms): 22 to 587 s each on 16 vCPUs (AMD EPYC, Intel Xeon).", "r²SCAN+rVV10 single point on a slab in our DFT code, with a search for lower electronic states, 2 runs (90 to 103 atoms): 162 to 209 s each on 16 vCPUs (AMD EPYC, Intel Xeon).", "optB88-vdW single point on a slab in our DFT code, with a search for lower electronic states, 2 runs (90 to 103 atoms): 123 to 186 s each on 16 vCPUs (Intel Xeon).", "RPBE single point on a slab in our DFT code, with a search for lower electronic states, 2 runs (90 to 103 atoms): 95 to 205 s each on 16 vCPUs (Intel Xeon).", "searches for saddles and their ends with a learned potential, and not DFT (103 atoms): 17 s on one shared H100.", "rev-vdW-DF2 force constants of an adsorbate by finite differences in our DFT code, 3 runs (103 atoms): 487 to 1,010 s each on 16 vCPUs (AMD EPYC, Intel Xeon)."]}